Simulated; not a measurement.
{"formula": "Zn4NiSe5", "space_group": "P1", "property": "relaxed structure and formation energy", "method": {"name": "r²SCAN", "program": "dft", "known_error": "On compounds other than oxides and halides in our tests, it missed measured formation enthalpies by 0.06 eV per atom and volumes by 1.6% on average. Its competing phases and elements may have used any of our builds. Put on one zero, their energies agreed within 0.13 meV per atom in nine of ten, but about one magnetic run in fifty ended in another state."}, "notes": ["A learned potential took the relaxation's first steps, and DFT finished it. No distortion of lower symmetry was looked for, except any that an order of spins or orbitals brings, so the crystal may be unstable against one.", "The hull is built from a list of measured and predicted phases of these elements, in the same method. Most of those were relaxed by a learned potential and then loosely by DFT, which in a few left the potential's cell as it was.", "In our tests the cohesive energies of 22 transition metals missed by 0.4 eV per atom on average, and a compound carries its elements' errors in proportion.", "A label such as Zn1 counts that element's sites, in the structure's order.", "Its gap is called direct or indirect in the zone of the magnetic cell, which is twice as large as the crystal's primitive cell and folds its bands.", "r²SCAN can choose the wrong magnetic order, or give one to a crystal that really has none."], "caution": "Some of these results are doubtful; see the notes after them.", "structure": {"cell": {"a": 3.981, "b": 6.855, "c": 8.886, "alpha": 74.44, "beta": 78.04, "gamma": 74.89}, "sites": [["Zn", "1a", 0, 0, 0], ["Zn", "1a", 0.2065, 0.4008, 0.1955], ["Zn", "1a", 0.4155, 0.792, 0.4062], ["Zn", "1a", 0.6338, 0.1899, 0.6], ["Ni", "1a", 0.7809, 0.5853, 0.8073], ["Se", "1a", 0.0375, 0.2532, 0.7467], ["Se", "1a", 0.1904, 0.6549, 0.9414], ["Se", "1a", 0.4077, 0.0469, 0.1525], ["Se", "1a", 0.6151, 0.4464, 0.3476], ["Se", "1a", 0.824, 0.8356, 0.5599]], "relaxed_in": "r²SCAN", "before_relaxation": {"source": "a guess, made by putting other elements into another crystal's structure, and relaxing or resizing it with learned potentials", "space_group": "Cm", "cell": {"a": 13.212, "b": 3.999, "c": 9.753, "beta": 119.39}, "sites": [["Zn", "2a", 0, 0, 0], ["Zn", "2a", 0.2, 0, 0.7927], ["Zn", "2a", 0.4013, 0, 0.5941], ["Zn", "2a", 0.7985, 0, 0.1997], ["Ni", "2a", 0.5948, 0, 0.3879], ["Se", "2a", 0.0016, 0, 0.2543], ["Se", "2a", 0.2002, 0, 0.0459], ["Se", "2a", 0.4018, 0, 0.8473], ["Se", "2a", 0.6011, 0, 0.6384], ["Se", "2a", 0.7948, 0, 0.4489]]}}, "values": {"formation_energy_eV_per_atom": -0.706, "energy_above_hull_meV_per_atom": 44, "cohesive_energy_eV_per_atom": 3.02, "band_gap_eV": 0.46, "gap_is_direct": false, "least_direct_gap_eV": 0.68, "density_g_per_cm3": 5.32, "volume_Å3_per_atom": 22.31, "magnetic_order": "antiferromagnetic", "kind_of_order_is_decided_in_this_method": true, "net_moment_μB_per_formula_unit": 0.0, "dimensions_of_bonding": 3, "is_polar": true, "nearest_neighbours_Å": {"Ni–Se": 2.39, "Zn–Se": 2.44}, "neighbours": {"Zn1, Zn2, Zn3 and Zn4": "4 Se at 2.44 to 2.46 Å [ZnSe₄ tetrahedron, angles 106 to 113°]", "Ni": "4 Se (2 at 2.39, 1 at 2.40 and 1 at 2.41 Å) [NiSe₄ tetrahedron, angles 102 to 120°]", "Se1 and Se5": "1 Ni at 2.39 to 2.40 Å and 3 Zn at 2.45 Å", "Se2": "2 Ni at 2.39 and 2.41 Å and 2 Zn at 2.45 and 2.46 Å", "Se3 and Se4": "4 Zn at 2.44 to 2.46 Å"}, "shortest_distances_of_other_pairs_Å": {"Zn–Ni": 3.82, "Zn–Zn": 3.89, "Ni–Ni": 3.98}, "lowest_mixture_of_other_formulas": [{"formula": "ZnSe", "space_group": "F-43m", "share_of_atoms": 0.8, "formation_energy_eV_per_atom": -0.851, "structure_is_from": "the Materials Project"}, {"formula": "NiSe", "space_group": "P6_3/mmc", "share_of_atoms": 0.2, "formation_energy_eV_per_atom": -0.348, "structure_is_from": "the Materials Project"}], "energy_above_that_mixture_meV_per_atom": 44}, "notes_on_the_results": {"notes": ["The crystal's relaxation began in space group Cm with 10 atoms in the primitive cell, and didn't keep that symmetry.", "Through their 4 Se, Zn1 and Zn4 each share corners with 9 Zn (Zn–Se–Zn 105 to 111°) and 3 Ni. Through their 4 Se, Zn2 and Zn3 each share corners with 10 Zn (Zn–Se–Zn 107 to 112°) and 2 Ni. Through its 4 Se, Ni shares corners with 10 Zn and 2 Ni (Ni–Se–Ni 112°).", "The formation energy is relative to hcp Zn, ferromagnetic fcc Ni and trigonal Se.", "No other structure of this formula was found to lie lower.", "Without a U, the gap in r²SCAN of a compound with moments on an open d shell can be several times too narrow."]}, "run_times": {"relaxation_and_ground_state": ["The learned potential PET-OMat, first guess at the structure, which DFT may not use (10 atoms): 6 s on 4 vCPUs (Intel Xeon).", "r²SCAN single point, 2 runs (10 atoms): 24 s (48 k-points, spin-polarised) and 24 s (144 k-points, light settings) on 4 vCPUs (AMD EPYC).", "r²SCAN single point, 10 runs (spin-polarised): from 13 s (10 atoms, 144 k-points, light settings) to 83 s (20 atoms, 96 k-points) on 16 vCPUs, summing to 6.6 min.", "r²SCAN relaxation, 3 runs (spin-polarised): from 50 s (10 atoms, 200 k-points, 6 steps) to 2.8 min (20 atoms, 60 k-points, 13 steps) on 16 vCPUs (AMD EPYC), summing to 5.6 min.", "r²SCAN single point with band energies, 2 runs (20 atoms, 96 k-points, spin-polarised): 87 s (bands at 52 k-points) and 6.2 min (bands at 161 k-points) on 16 vCPUs.", "Together these used 5.4 vCPU-hours."]}}